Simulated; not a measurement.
{"conductor": "Cu (fcc)", "boundary": "Σ13 (431)[-111] symmetric tilt boundary", "disorientation_deg": 27.8, "guest": "Ti", "series": ["The resistance that guests add to the Σ13 (431)[-111] symmetric tilt boundary of Cu (fcc)", "The resistance that Ti adds to conductors' grain boundaries"], "method": "Landauer transmission at zero bias between two semi-infinite perfect crystals, from plane-wave PAW DFT in our DFT code, in r²SCAN, PBEsol and LAK (the meta-GGA of Lebeda, Aschebrock and Kümmel), all on one structure. The junction's potential comes from a slab of 138 atoms, with about 15 Å or more of each crystal, k-points that span 38 Å or more, a Gaussian smearing of 0.1 eV and no search for lower electronic states. Each crystal's potential comes from a bulk run of its own. The plane waves fade out smoothly around 450 eV in r²SCAN, 360 eV in PBEsol and 570 eV in LAK. The conductance per area, G, is averaged over the electrons' energies at 300 K, with the atoms at rest, and is summed over 549 inequivalent k-points in r²SCAN, which the program refined. With G₁ and G₂ the perfect crystals' ballistic conductances, the specific resistance is 1/G − (1/G₁ + 1/G₂)/2, a formula that takes the arriving electrons' directions to be randomised. 1 fΩ m² is 10⁻¹⁵ Ω m². Those sizes and methods are of the cell with 3.07 guests per nm². The clean boundary has the same cutoffs, in its own repeat.", "structure_found_by": "The clean boundary is flat, ordered and at 0 K. 692 trials on interatomic potentials, ranked by the learned potential PET-MAD, proposed its forms. r²SCAN relaxed the best in a periodic bicrystal, whose boundaries are about 12 Å apart, and this is the lowest that ended soundly, or the simplest that ties with it. It was then set between two perfect crystals at r²SCAN's lattice, which were held at the offset of that bicrystal's grains, and r²SCAN relaxed the 19 Å between them again, in a slab with about 7 Å or more of each. At 1.02 guests per nm², a learned potential proposed the guest's sites, r²SCAN relaxed 7 of them, and the lowest sound one was taken. Each denser cell starts from that site in a smaller repeat, with no new search, so it needn't be the lowest form at its coverage, and whether it would form wasn't calculated. Every cell was relaxed as a bicrystal with guests at one of its two boundaries, whose grains could part and slide, and then between perfect crystals as the clean one was. The guests are an ordered array, and not a random one. The dilute guest had no moment over 0.1 μB, so no cell has spin.", "tests": "On 15 ordered grain boundaries in 11 conductors, 25 Å of each crystal in the slab changed the resistance by at most 0.5%. Relaxing a region about 10 Å thicker around each of those boundaries changed its resistance by at most 2%. As a second code, SIESTA with TBtrans repeated 200 of our smaller ordered boundaries in PBEsol, on the same structures and by the same formula. Of those, 95 had a guest, and 183 were drawn at random. It gave no result on 2 more. Our DFT code's whole resistance differed from SIESTA's by a median 1.3%, and by at most 20%. In seven null tests, in which the guest was the host's own atom in a shaken supercell, the resistance came within 1.5% of the clean boundary's, and our margin for a real change is twice that. Without the refined run, what the guests add in the main method moved by a median 0.2% of the clean boundary's resistance, and by at most 3%, in 51 cells of 19 cases. A null test at copper's coherent twin was then 3.6% off, so without that run the margin is 7% at a boundary that reflects under a tenth.", "lab_check": "We found no usable measurement of what a known amount of an impurity adds to a boundary's resistance. On elemental metals' clean boundaries this method missed its lab check, as in earlier studies, since real polycrystals resisted up to several times as much.", "the_dilute_site": {"about": "In r²SCAN, PBEsol and RPBE, on r²SCAN's structures, scaled to each method's lattice, at a fixed length and at 0 K. A negative energy favours the boundary over the guest's lowest site in the bulk. In 20 tests, twice the area moved such an energy by about 0.04 eV on average (3 to 6% of the mean size), and by 0.2 eV at most. The lab check above isn't of these energies.", "sort": "in place of Cu", "distance_from_the_boundary's_plane_A": 0.0, "segregation_energy_eV": {"r²SCAN": -0.64, "PBEsol": -0.64, "RPBE": -0.49}}, "by_coverage": [{"guests_per_nm2": 1.02, "guests'_spacing_along_their_rows_and_between_those_A": [9.8, 10.0], "doubts": ["Some of these results are doubtful; see the notes after them."], "results": {"r²SCAN": {"specific_resistance_fOhm_m2": 0.274, "conductance_per_fOhm_m2": 0.8787, "perfect_crystal's_ballistic_conductance_per_fOhm_m2": 1.16, "percent_of_channels_reflected": 24.1, "program's_estimate_of_the_k_sum's_error_in_the_conductance_percent": 0.7}, "PBEsol": {"specific_resistance_fOhm_m2": 0.276, "conductance_per_fOhm_m2": 0.8774, "perfect_crystal's_ballistic_conductance_per_fOhm_m2": 1.16, "percent_of_channels_reflected": 24.2, "program's_estimate_of_the_k_sum's_error_in_the_conductance_percent": 0.7}, "LAK": {"specific_resistance_fOhm_m2": 0.276, "conductance_per_fOhm_m2": 0.8758, "perfect_crystal's_ballistic_conductance_per_fOhm_m2": 1.15, "percent_of_channels_reflected": 24.2, "program's_estimate_of_the_k_sum's_error_in_the_conductance_percent": 0.7}}, "clean_boundary's_specific_resistance_fOhm_m2": {"r²SCAN": 0.141, "PBEsol": 0.141, "LAK": 0.146}, "added_resistance_fOhm_m2": {"r²SCAN": 0.132, "PBEsol": 0.136, "LAK": 0.129}, "added_as_percent_of_the_clean": {"r²SCAN": 94, "PBEsol": 96, "LAK": 88}, "agreement": "All 3 methods with a value have it raise the resistance, by 88% to 96%.", "in_r²SCAN": {"guest's_neighbours_within_1.25_times_its_shortest_bonds_A": {"Cu": [2.55, 2.59, 2.62, 2.62, 2.66, 2.67, 2.67, 2.69, 2.69, 3.09, 3.09, 3.09, 3.1, 3.19, 3.19]}, "widening_over_the_clean_boundary_A": 0.03, "grains'_slide_from_the_start_A": 0.0, "largest_change_in_a_distance_under_3.5_A_from_the_start_A": 0.03, "guest's_Bader_charge_e": 1.43}, "notes_on_the_results": {"doubts": ["In r²SCAN and PBEsol and LAK this cell or the clean one lacks the second, refined self-consistent run, so their difference is less sure."]}}, {"guests_per_nm2": 3.07, "guests'_spacing_along_their_rows_and_between_those_A": [5.7, 5.8], "doubts": ["Some of these results are doubtful; see the notes after them."], "results": {"r²SCAN": {"specific_resistance_fOhm_m2": 0.485, "conductance_per_fOhm_m2": 0.7403, "perfect_crystal's_ballistic_conductance_per_fOhm_m2": 1.16, "percent_of_channels_reflected": 35.9, "program's_estimate_of_the_k_sum's_error_in_the_conductance_percent": 0.6}, "PBEsol": {"specific_resistance_fOhm_m2": 0.496, "conductance_per_fOhm_m2": 0.7348, "perfect_crystal's_ballistic_conductance_per_fOhm_m2": 1.16, "percent_of_channels_reflected": 36.5, "program's_estimate_of_the_k_sum's_error_in_the_conductance_percent": 0.6}, "LAK": {"specific_resistance_fOhm_m2": 0.48, "conductance_per_fOhm_m2": 0.7426, "perfect_crystal's_ballistic_conductance_per_fOhm_m2": 1.15, "percent_of_channels_reflected": 35.6, "program's_estimate_of_the_k_sum's_error_in_the_conductance_percent": 0.6}}, "clean_boundary's_specific_resistance_fOhm_m2": {"r²SCAN": 0.141, "PBEsol": 0.141, "LAK": 0.146}, "added_resistance_fOhm_m2": {"r²SCAN": 0.344, "PBEsol": 0.356, "LAK": 0.333}, "added_as_percent_of_the_clean": {"r²SCAN": 243, "PBEsol": 253, "LAK": 228}, "agreement": "All 3 methods with a value have it raise the resistance, by 228% to 253%.", "in_r²SCAN": {"guest's_neighbours_within_1.25_times_its_shortest_bonds_A": {"Cu": [2.56, 2.61, 2.62, 2.62, 2.67, 2.67, 2.67, 2.68, 2.68, 3.11, 3.12, 3.13, 3.13, 3.19, 3.19, 3.21]}, "widening_over_the_clean_boundary_A": 0.07, "grains'_slide_from_the_start_A": 0.01, "largest_change_in_a_distance_under_3.5_A_from_the_start_A": 0.08, "guest's_Bader_charge_e": 1.43}, "notes_on_the_results": {"doubts": ["In r²SCAN and PBEsol and LAK this cell or the clean one lacks the second, refined self-consistent run, so their difference is less sure."]}}], "the_boundary": {"about": "In r²SCAN, for the clean boundary in the periodic bicrystal. A bond joins atoms within 3.05 Å. An atom is disturbed if its neighbours lie, as a root mean square, over a tenth of the shortest bond from their places in either grain.", "lattice_constants_A": [3.576, 3.576, 3.576], "energy_J_m2": 0.94, "excess_volume_A3_per_A2": 0.28, "repeat's_area_A2": 32.6, "the_boundary's_plane_is": "a mirror", "disturbed_atoms_per_nm2": 36.8, "net_bonds_missing_per_nm2": 24.5, "shortest_distances_A": {"bicrystal": {"Cu–Cu": 2.29}, "bulk": {"Cu–Cu": 2.53}}}, "structure_at_3.07_guests_per_nm2": {"guest's_place_among_the_atoms_between_counted_from_0": 27, "repeat_in_the_plane_A": [[6.1932, 0.0, 0.0], [2.0644, 5.2632, 0.0]], "lower_crystal": {"fills_the_heights_below_A": 2.95, "vectors_A": [[2.0644, 5.2632, 0.0], [-6.1932, 0.0, 0.0], [-2.0644, 1.417, 0.3506]], "atoms_A": [["Cu", 6.199, 4.556, 5.93]]}, "atoms_between_A": [["Cu", 2.07, 3.748, 3.125], ["Cu", 6.198, 5.162, 3.475], ["Cu", 2.067, 1.319, 3.828], ["Cu", 6.2, 2.734, 4.179], ["Cu", 4.13, 4.152, 4.528], ["Cu", 6.195, 0.306, 4.886], ["Cu", 4.137, 1.726, 5.218], ["Cu", 2.065, 3.141, 5.585], ["Cu", 6.193, 4.552, 5.929], ["Cu", 2.066, 0.714, 6.276], ["Cu", 6.204, 2.127, 6.65], ["Cu", 4.124, 3.546, 6.976], ["Cu", 2.056, 4.963, 7.354], ["Cu", 4.141, 1.125, 7.65], ["Cu", 2.072, 2.535, 8.056], ["Cu", 6.182, 3.94, 8.388], ["Cu", 2.054, 0.108, 8.707], ["Cu", 6.241, 1.508, 9.166], ["Cu", 4.128, 2.935, 9.425], ["Cu", 1.995, 4.351, 9.829], ["Cu", 4.14, 0.577, 10.026], ["Cu", 2.115, 1.907, 10.578], ["Cu", 6.132, 3.271, 10.869], ["Cu", 4.048, 4.738, 11.06], ["Cu", 6.123, 5.261, 12.243], ["Cu", 1.97, 3.729, 12.244], ["Cu", 4.111, 2.454, 12.245], ["Ti", 6.386, 1.061, 12.246], ["Cu", 4.05, 4.74, 13.428], ["Cu", 6.133, 3.272, 13.62], ["Cu", 2.116, 1.909, 13.911], ["Cu", 4.142, 0.58, 14.46], ["Cu", 1.997, 4.354, 14.658], ["Cu", 4.129, 2.937, 15.064], ["Cu", 6.242, 1.51, 15.323], ["Cu", 2.057, 0.11, 15.781], ["Cu", 6.184, 3.942, 16.099], ["Cu", 2.073, 2.538, 16.432], ["Cu", 4.143, 1.127, 16.837], ["Cu", 2.058, 4.966, 17.134], ["Cu", 4.126, 3.549, 17.512], ["Cu", 6.206, 2.13, 17.838], ["Cu", 2.068, 0.717, 18.212], ["Cu", 6.195, 4.555, 18.559], ["Cu", 2.067, 3.145, 18.903], ["Cu", 4.139, 1.729, 19.27], ["Cu", 6.197, 0.309, 19.601], ["Cu", 4.133, 4.156, 19.96], ["Cu", 6.202, 2.738, 20.309], ["Cu", 2.07, 1.323, 20.66], ["Cu", 6.2, 5.166, 21.013], ["Cu", 2.072, 3.751, 21.363]], "upper_crystal": {"fills_the_heights_above_A": 21.538, "vectors_A": [[-2.0644, -5.2632, 0.0], [6.1932, 0.0, 0.0], [2.0644, -1.417, 0.3506]], "atoms_A": [["Cu", 2.073, 0.713, 18.207]]}}, "run_times": ["r²SCAN relaxation between two leads, in our DFT code (92 atoms): 11 s on one H200.", "r²SCAN relaxation of a bicrystal and its third vector, in our DFT code (204 atoms): 389 s on 32 vCPUs (Intel Xeon).", "r²SCAN relaxation of a bicrystal and its third vector, in our DFT code (204 atoms): 11 s on one H100.", "r²SCAN relaxation between two leads, in our DFT code, 2 runs (92 to 276 atoms): 154 to 661 s each on 32 vCPUs (AMD EPYC, AMD EPYC 9755).", "r²SCAN transmission in our DFT code (414 atoms): 552 s on one H100.", "PBEsol transmission in our DFT code (414 atoms): 539 s on one H100.", "LAK transmission in our DFT code (414 atoms): 694 s on one H100.", "r²SCAN transmission in our DFT code, 2 runs (138 atoms): 1,397 to 2,221 s each on 32 vCPUs (AMD EPYC 9755, Intel Xeon).", "PBEsol transmission in our DFT code, 2 runs (138 atoms): 1,361 to 1,431 s each on 32 vCPUs (AMD EPYC).", "LAK transmission in our DFT code, 2 runs (138 atoms): 2,374 to 4,379 s each on 32 vCPUs (AMD EPYC, Intel Xeon).", "r²SCAN relaxation of a bicrystal and its third vector, in our DFT code, 2 runs (68 atoms): 95 to 138 s each on 16 vCPUs (Intel Xeon, Intel Xeon 6975P-C)."]}